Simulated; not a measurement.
{"formula": "Li2MnSnS4", "space_group": "Pc", "property": "relaxed structure and formation energy", "method": {"name": "r²SCAN", "program": "dft", "known_error": "On compounds other than oxides and halides in our tests, it missed measured formation enthalpies by 0.06 eV per atom and volumes by 1.6% on average. Its competing phases and elements may have used any of our builds. Put on one zero, their energies agreed within 0.13 meV per atom in nine of ten, but about one magnetic run in fifty ended in another state."}, "notes": ["A learned potential took the relaxation's first steps, and DFT finished it. No distortion of lower symmetry was looked for, except any that an order of spins or orbitals brings, so the crystal may be unstable against one.", "The values with spin–orbit coupling rest on a further run, with no atom moved and the spins started along c. All the others leave it out.", "The hull is built from a list of measured and predicted phases of these elements, in the same method. Most of those were relaxed by a learned potential and then loosely by DFT, which in a few left the potential's cell as it was.", "In our tests the cohesive energies of 22 transition metals missed by 0.4 eV per atom on average, and a compound carries its elements' errors in proportion.", "A label such as Li1 counts that element's sites, in the structure's order.", "Its gap is called direct or indirect in the zone of the magnetic cell, which is twice as large as the crystal's primitive cell and folds its bands.", "r²SCAN can choose the wrong magnetic order, or give one to a crystal that really has none."], "caution": "Some of these results are doubtful; see the notes after them.", "structure": {"cell": {"a": 6.451, "b": 6.847, "c": 10.274, "beta": 128.74}, "sites": [["Li", "2a", 0, 0.1607, 0], ["Li", "2a", 0.2514, 0.332, 0.7531], ["Mn", "2a", 0.7458, 0.3294, 0.2491], ["Sn", "2a", 0.4971, 0.1702, 0.5012], ["S", "2a", 0.1221, 0.1771, 0.4997], ["S", "2a", 0.3752, 0.3303, 0.2537], ["S", "2a", 0.6216, 0.1611, 1.0027], ["S", "2a", 0.8648, 0.3363, 0.7467]], "relaxed_in": "r²SCAN", "before_relaxation": {"source": "a calculated one from the Materials Project", "space_group": "Pc", "cell": {"a": 6.441, "b": 6.823, "c": 10.233, "beta": 128.8}, "sites": [["Li", "2a", 0, 0.1625, 0], ["Li", "2a", 0.2462, 0.3325, 0.7493], ["Mn", "2a", 0.7447, 0.3283, 0.2466], ["Sn", "2a", 0.4966, 0.1702, 0.4992], ["S", "2a", 0.1199, 0.1755, 0.4967], ["S", "2a", 0.3755, 0.3319, 0.2515], ["S", "2a", 0.6194, 0.1618, 0.9989], ["S", "2a", 0.8647, 0.3369, 0.7459]]}}, "values": {"formation_energy_eV_per_atom": -1.084, "energy_above_hull_meV_per_atom": 0, "cohesive_energy_eV_per_atom": 3.77, "band_gap_eV": 2.3, "gap_is_direct": false, "least_direct_gap_eV": 2.32, "density_g_per_cm3": 2.96, "volume_Å3_per_atom": 22.12, "magnetic_order": "antiferromagnetic", "kind_of_order_is_decided_in_this_method": true, "net_moment_μB_per_formula_unit": 0.0, "formation_energy_with_spin_orbit_eV_per_atom": -1.082, "band_gap_with_spin_orbit_eV": 2.3, "dimensions_of_bonding": 3, "is_polar": true, "nearest_neighbours_Å": {"Sn–S": 2.4, "Mn–S": 2.41, "Li–S": 2.43}, "neighbours": {"Li1 and Li2": "4 S at 2.43 to 2.48 Å [LiS₄ tetrahedron]", "Mn": "4 S (1 at 2.41 and 3 at 2.42 Å) [MnS₄ tetrahedron]", "Sn": "4 S (2 at 2.40 and 2 at 2.41 Å) [SnS₄ tetrahedron]", "S1, S2, S3 and S4": "1 Mn at 2.41 to 2.42 Å, 1 Sn at 2.40 to 2.41 Å and 2 Li at 2.43 to 2.48 Å"}, "shortest_distances_of_other_pairs_Å": {"Li–Mn": 3.91, "Li–Sn": 3.92, "Li–Li": 3.94, "Mn–Sn": 3.96}, "lowest_mixture_of_other_formulas": [{"formula": "Li2SnS3", "space_group": "Cc", "share_of_atoms": 0.75, "formation_energy_eV_per_atom": -1.052, "structure_is_by_analogy": true}, {"formula": "MnS", "space_group": "F-43m", "share_of_atoms": 0.25, "formation_energy_eV_per_atom": -1.12, "structure_is_from": "the Materials Project"}], "energy_above_that_mixture_meV_per_atom": -15}, "measured": ["Measured: density 2.981 g/cm³ (β, monoclinic, calculated from X-ray cell)."], "notes_on_the_results": {"notes": ["Through its 4 S, each Li shares corners with 4 Li (Li–S–Li 106 to 110°), 4 Mn and 4 Sn. Through its 4 S, Mn shares corners with 8 Li and 4 Sn. Through its 4 S, Sn shares corners with 8 Li and 4 Mn.", "The formation energy is relative to bcc Li, antiferromagnetic δ-Mn (lower in r²SCAN than its usual form), grey Sn and orthorhombic S₈.", "The Li₂SnS₃ in the mixture lies 8 meV per atom below a measured form, which is in space group C2/c (COD 4002128).", "The MnS in the mixture lies 45 meV per atom below its usual form, which is in space group Fm-3m (COD 9008675).", "Another structure of this formula, one from the Materials Project in space group Pna2_1, is level with the crystal, and has nearly the same volume.", "The relaxed crystal is itself among the listed phases, one from the Materials Project, and the Materials Project or the COD lists a sample in its space group.", "Without a U, the gap in r²SCAN of a compound with moments on an open d shell can be several times too narrow."]}, "run_times": {"relaxation_and_ground_state": ["r²SCAN single point, 6 runs (16 atoms, spin-polarised): from 17 s (36 k-points, light settings) to 25 s (36 k-points) on 4 vCPUs (AMD EPYC), summing to 2.1 min.", "r²SCAN single point, 14 runs (spin-polarised): from 9 s (16 atoms, 36 k-points, light settings) to 41 s (32 atoms, 60 k-points) on 16 vCPUs (AMD EPYC), summing to 3.8 min.", "r²SCAN relaxation (16 atoms, 36 k-points, spin-polarised, 5 steps): 14 s on 16 vCPUs (AMD EPYC).", "r²SCAN single point with band energies, 3 runs (32 atoms, spin-polarised): from 21 s (12 k-points, bands at 11 k-points) to 83 s (60 k-points, bands at 58 k-points) on 16 vCPUs (AMD EPYC), summing to 2.7 min.", "r²SCAN+SOC single point with band energies (32 atoms, 12 k-points, bands at 11 k-points): 3.4 min on 16 vCPUs (AMD EPYC).", "Together these used 2.9 vCPU-hours."]}}